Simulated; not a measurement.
{"formula": "TeF4", "space_group": "P2_12_12_1", "property": "surface energy and band edges", "of": {"face": "(1 0 0)", "termination": "F, with F (out of TeF) at 0.75 Å, F at 0.98 Å, Te (out of TeF) at 1.67 Å, F at 1.80 Å and F at 2.45 Å beneath it as cut"}, "method": {"name": "r²SCAN+rVV10 on a slab, with HSE06 for the band edges that are marked so", "program": "dft", "known_error": "In our tests on ten faces, ionisation energies were on average 0.4 eV off in HSE06 and 0.8 in r²SCAN, and up to 1.1 and 1.7 too low (MgO), and seven faces' affinities 0.3 and 0.4 eV off on average, and up to 0.9 and 1.2; the surface energy is untested."}, "notes": ["Layers, chains or molecules can stay where they began, with forces under the limit, so the outer atoms' moves are unsure.", "The cut isn't flat, but goes round some atoms.", "The cut breaks no bond between nearest neighbours.", "The slab is bare and stoichiometric. A learned potential (PET-OMat) chose its cut, and r²SCAN+rVV10 relaxed it from the crystal's own positions, with its middle held. A reconstruction may have been missed.", "The remaining notes are on the crystal's structure and ground state.", "The gap of a halide in r²SCAN+rVV10 is typically 25 to 35% too narrow, by our tests.", "With spin–orbit coupling a gap in r²SCAN+rVV10 is usually too narrow, so it needn't be nearer the real one than the gap without."], "caution": "The crystal's structure or ground state is in some doubt; see the notes after the results.", "values": {"surface_energy_J_per_m2": 0.23, "ionisation_energy_eV": 9.2, "electron_affinity_eV": 4.24, "ionisation_energy_hse06_eV": 9.88, "electron_affinity_hse06_eV": 4.0, "gap_at_face_eV": 4.96, "tensile_surface_stress_averaged_over_directions_N_per_m": 0.1, "outer_atoms_move_out_from_slab_middle_A": {"F": -0.07}}, "structure": {"cell": {"a": 4.894, "b": 6.444, "c": 8.974}, "sites": [["Te", "4a", 0.1484, -0.0064, 0.3707], ["F", "4a", 0.1214, 0.678, 0.252], ["F", "4a", 0.0099, 0.1161, 0.9391], ["F", "4a", 0.1641, 0.974, 0.6913], ["F", "4a", 0.2113, 0.745, 0.926]], "relaxed_in": "r²SCAN+rVV10", "starting_structure": "a measured one from the Crystallography Open Database", "slab": {"atoms": 100, "thickness_A": 24.5, "surface_cell": {"a": 6.44, "b": 8.97, "gamma": 90.0}}}, "ground_state": {"method": "r²SCAN+rVV10", "program": "dft", "energy_above_hull_meV_per_atom": 0, "magnetic_order": "none"}, "notes_on_the_results": {"notes": ["The values leave out spin–orbit coupling, which takes the crystal's gap from 4.96 to 4.80 eV, and can move both band edges.", "Another cut of this face gives 0.3 J/m².", "The remaining notes are on the crystal's structure and ground state.", "Its volume ends 12% smaller and its cell's a ends 9% shorter than in the measured structure from which it began. The calculation leaves out thermal and zero-point expansion."]}, "run_times": {"this_property": ["The learned potential PET-OMat, first guess at the structure, which DFT may not use (20 atoms): 20 s on 4 vCPUs (AMD EPYC).", "The learned potential PET-OMat, screening and relaxations of candidate slabs, 3 runs (at most 128 atoms): from 3.0 min (1 face) to 8.7 min (14 faces) on 16 vCPUs, summing to 15 min.", "r²SCAN+rVV10 single point, 16 runs (cell with vacuum): from 16 s (60 atoms, 4 k-points) to 93 s (120 atoms, 8 k-points) on 16 vCPUs (AMD EPYC), summing to 14 min.", "r²SCAN+rVV10 single point, 3 runs (20 atoms): from 23 s (64 k-points) to 33 s (80 k-points) on 4 vCPUs (AMD EPYC), summing to 84 s.", "r²SCAN+rVV10 relaxation in a fixed cell, 10 runs (cell with vacuum): from 73 s (60 atoms, 6 k-points, 13 steps) to 4.1 min (120 atoms, 6 k-points, 9 steps) on 16 vCPUs (AMD EPYC), summing to 20 min.", "r²SCAN+rVV10 single point with band energies, 5 runs (cell with vacuum): from 2.0 min (100 atoms, 12 k-points, bands at 16 k-points) to 3.7 min (120 atoms, 8 k-points, bands at 14 k-points) on 16 vCPUs (AMD EPYC), summing to 15 min.", "r²SCAN+rVV10 single point with band energies, 2 runs (20 atoms, bands at 1 k-point): 13 s (24 k-points) and 15 s (32 k-points) on 4 vCPUs (AMD EPYC).", "HSE06 single point with band energies (20 atoms, 24 k-points, bands at 3 k-points): 35 s on 16 vCPUs (AMD EPYC).", "HSE06 single point, 3 runs (cell with vacuum): from 13 min to 22 min (both of those: 60 atoms, 4 k-points) on 16 vCPUs (AMD EPYC), summing to 55 min.", "HSE06 single point, 2 runs (80 atoms, 2 k-points, cell with vacuum): 12 to 41 min each on 32 vCPUs (AMD EPYC).", "Together these used 61 vCPU-hours.", "These runs were for 5 cuts of its faces together."]}}